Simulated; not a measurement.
{"formula": "LiFeAs", "space_group": "P4/nmm", "property": "Bader charges", "method": {"name": "r²SCAN, with Bader's analysis of the density", "program": "our DFT code", "known_error": "In our tests on over 100 crystals, our DFT code's and VASP's mean charges of an element differed by 0.01 e in the median, and by about 0.3 e at most, in perchlorates, where our DFT code's match a calculation with all the electrons."}, "notes": ["A Bader charge is not an oxidation state: in a salt it's usually smaller, and in an alloy it also counts how the atoms share the space.", "Our own script averages the atoms' charges, and gives any maximum of the density on a bond between two like atoms of a non-metal or metalloid to those atoms.", "Electrons between the atoms, as in an electride, count as an atom's unless the density has a maximum there.", "The remaining notes are on the crystal's structure and ground state.", "In square sheets of Fe in tetrahedra, r²SCAN gives moments that are too large, and often a gap. Real crystals with such sheets are mostly metals, with smaller moments or, as in FeSe and LiFeAs, no magnetic order.", "r²SCAN can give a metal moments that are too large, or that the real one lacks, and can choose the wrong order."], "caution": "The crystal's structure or ground state is in some doubt; see the notes after the results.", "structure": {"origin_choice": 2, "cell": {"a": 3.864, "c": 6.322}, "sites": [["Li", "2c", 0.25, 0.25, 0.3425], ["Fe", "2a", 0.75, 0.25, 0], ["As", "2c", 0.25, 0.25, 0.7628]], "relaxed_in": "r²SCAN", "starting_structure": "a measured one from the Crystallography Open Database"}, "values": {"mean_charges_e": {"Li": 0.88, "Fe": 0.4, "As": -1.28}, "mean_basin_volumes_Å3": {"Li": 3.7, "Fe": 13.0, "As": 30.4}}, "ground_state": {"method": "r²SCAN", "program": "our DFT code", "energy_above_hull_meV_per_atom": 0, "magnetic_order": "antiferromagnetic"}, "notes_on_the_results": {"notes": ["The remaining notes are on the crystal's structure and ground state.", "Its volume ends 5% larger than in the measured structure from which it began, which is beyond the usual error.", "Learned potentials relaxed some other structures of this formula and put them higher, and DFT didn't calculate them, so one may still be lower.", "In its magnetic order, a distortion strains the crystal by up to 2.1%, which is averaged out in the structure that is given."]}, "run_times": {"this_property": ["Our DFT code, r²SCAN single point with Bader charges (12 atoms, 512 k-points, spin-polarised): 32 s on 16 vCPUs (AMD EPYC)."]}}